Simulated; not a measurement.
{"formula": "CsAg2PS4", "space_group": "I222", "property": "spin–orbit splittings at the band edges", "method": {"name": "r²SCAN with spin–orbit coupling", "program": "dft", "known_error": "In our tests on 11 semiconductors with no atom heavier than tellurium, r²SCAN's split-off energies were typically 5% under the measured ones (in Carrier and Wei, arXiv:cond-mat/0403409), while its gaps are usually too narrow, and its spin splittings have had only one test against measurement (Sakano et al., arXiv:1205.3005)."}, "notes": ["The bands, and so the gap, were made self-consistent with spin–orbit coupling, with no atom moved.", "Coordinates of k are in the reciprocal axes of the conventional cell.", "The remaining notes are on the crystal's structure and ground state.", "r²SCAN+rVV10 puts Cu's and Ag's filled d levels too high, so such a compound's gap is typically 0.6 to 1.1 eV too narrow, and can close."], "structure": {"cell": {"a": 6.439, "b": 7.382, "c": 8.464}, "sites": [["Cs", "2a", 0, 0, 0], ["Ag", "4j", 0, 0.5, 0.1801], ["P", "2c", 0, 0, 0.5], ["S", "8k", 0.179, 0.1682, 0.3617]], "relaxed_in": "r²SCAN+rVV10", "starting_structure": "a calculated one from the Alexandria database"}, "values": {"r²SCAN_gap_without_the_coupling_eV": 1.77, "r²SCAN_gap_with_the_coupling_eV": 1.77, "valence_top_at": "near zone-boundary point k = (0, 0, 1)", "conduction_bottom_at": "Γ", "valence_spin_splitting_meV": 0, "valence_spin_splitting_coefficient_α_eV_Å": 0.05, "conduction_spin_splitting_meV": 0, "conduction_spin_splitting_coefficient_α_eV_Å": "under 0.05"}, "ground_state": {"method": "r²SCAN+rVV10", "program": "dft", "energy_above_hull_meV_per_atom": 14, "magnetic_order": "none"}, "notes_on_the_results": {"notes": ["Without the coupling, neither edge is a threefold level that lies clear of the other bands, so no split-off energy is given.", "Spins at the valence edge: the band's two branches lie within 1 meV of each other. Near the zone-boundary point k = (0, 0, 1) they part by 2αk, with a linear coefficient α of 0.05 eV Å along [0 0 1] and under 0.05 across it. The spins point towards the point or away from it, in a radial pattern, one way where k lies along [0 1 0] and the other way where it lies across that. Their component along any one axis makes up at most 63% of their squared length, with each direction of k weighted by its splitting squared. Rashba's pattern makes up 0% of the spins' squared length, with the same weights.", "Spins at the conduction edge: the band's two branches lie within 1 meV of each other. Near Γ they have no splitting that is linear in k, or one with a coefficient under 0.05 eV Å. The fit gives about 0.013, which is too small to be resolved here."]}, "run_times": {"this_property": ["r²SCAN single point, 2 runs (8 atoms): 17 s (45 k-points) and 29 s (192 k-points) on 4 vCPUs (Intel Xeon).", "r²SCAN single point with band energies, 2 runs (8 atoms, 45 k-points): 16 s (bands at 8 k-points) and 36 s (bands at 70 k-points) on 4 vCPUs (Intel Xeon).", "r²SCAN+SOC single point with band energies (8 atoms, 45 k-points, with a search for the band edges over many further k-points): 69 s on 16 vCPUs (Intel Xeon).", "Together these used 25 vCPU-minutes."]}}